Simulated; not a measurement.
{"material": "amorphous In₅₆Ge₂₃Si₂₁ oxide", "family": "amorphous oxide semiconductors", "design": {"base": "In", "second": "Ge", "second_percent": 23, "third": "Si", "third_percent": 21, "fourth": null, "fourth_percent": 0}, "nominal_atomic_percent": {"Ge": 8.46, "In": 20.59, "O": 63.24, "Si": 7.72}, "method": "One cell of this glass, which learned potentials quenched from the melt and DFT then relaxed. One cell's values scatter about the glass's. Springs kept the hot anions from pairing. So fast a quench leaves more disorder than a real glass has, and the composition may really crystallise or unmix. VASP then calculated the cells in r²SCAN+rVV10 at one k-point, without spin. A cell counts as relaxed if no force is over 0.15 eV/Å. A learned potential proposes how the ions follow a strain or a field, and directions in which it slides are pinned. That can leave one cell's modulus a fifth too high. The moduli are Voigt's averages, an upper bound. Neighbours are counted within 1.32 times the cation's usual distance to its three nearest anions, and their means are over the cations. The mean bond length averages each kind of bond's median. The formation energy is from the elements' crystals and molecules, whose runs had their own cutoff and k-meshes, with no correction. The electrons' responses are plain r²SCAN's. The spectrum is of independent electrons on a finer mesh, with the empty bands raised by HSE06's shift. Tauc's line is fitted where α is 30,000 to 200,000 per cm, and no gap is given where it ends well below the cells' lowest transitions. The index is at 633 nm, from ε∞ in a finite field, with that spectrum's dispersion.", "check_against_measurements": {"summary": "Against measurements on dense films and bulk glasses of oxides and oxynitrides, this method's mean error, and its root-mean-square error in a change, were: density 1% low and 5% (45 cases); Young's modulus 18% low and 21% (29 cases); index 1% high and 3% (34 cases); dielectric constant κ 3% low and 37% (76 cases); Tauc gap 13% low and 23% (31 cases, and 1 with no value). Over amorphous materials of all sorts, they were 1% high and 2% for 50 bond lengths, and 1% high and 13% for 53 coordination numbers. No formation energy or thermal conductivity was compared.", "properties": {"density": {"bar": "met", "least_change_taken_as_resolved": "12%"}, "Young's modulus": {"bar": "missed, with an error in a change of 21% (23% among films), against a bar of 11% and 64% for predicting no change", "least_change_taken_as_resolved": "26%"}, "refractive index": {"bar": "missed, with an error in a change of 4.1% among films, against a bar of 3.5% and 19% for predicting no change", "least_change_taken_as_resolved": "7%"}, "dielectric constant κ": {"bar": "missed, with an error in a change of 37% (45% among films), against a bar of 15% and 90% for predicting no change", "least_change_taken_as_resolved": "57%"}, "mean bond length": {"bar": "missed, with an error in a change of 2.7% among films, against a bar of 2% and 22% for predicting no change", "least_change_taken_as_resolved": "4%"}, "mean coordination number": {"bar": "missed, with an error in a change of 13% (15% among films), against a bar of 10% and 69% for predicting no change", "least_change_taken_as_resolved": "17%"}}}, "atoms_in_the_cell": {"Ge": 8, "In": 20, "O": 62, "Si": 8}, "density_g_per_cm3": 5.268, "youngs_modulus_gpa": 88.855, "mean_coordination": 4.972, "mean_bond_length_angstrom": 1.982, "formation_energy_ev_per_atom": -2.063, "static_dielectric_constant": 10.054, "refractive_index": 1.864, "bulk_modulus_gpa": 78.394, "shear_modulus_gpa": 33.886, "electronic_dielectric_constant": 3.365, "hse06_gap_between_levels_at_gamma_ev": 3.186, "failures": [], "structure_from_the_learned_potential": {"cubic_cell_side_angstrom": 10.904, "positions_angstrom": {"Ge": [[5.005, 2.998, 10.39], [4.079, 6.037, 5.462], [0.039, 2.393, 1.582], [5.091, 0.582, 3.136], [4.651, 9.731, 5.586], [8.754, 7.272, 7.81], [9.663, 2.996, 7.035], [5.855, 3.581, 2.654]], "In": [[9.556, 1.373, 10.002], [7.717, 4.361, 9.455], [4.127, 5.655, 8.399], [6.975, 9.999, 7.989], [10.874, 9.044, 9.683], [0.599, 0.933, 4.68], [1.392, 7.175, 7.077], [2.202, 3.879, 3.176], [8.726, 5.318, 5.627], [3.916, 0.926, 8.085], [7.646, 8.94, 4.803], [8.13, 1.239, 2.432], [6.89, 7.017, 10.672], [1.898, 3.717, 6.572], [10.488, 9.811, 2.269], [5.901, 3.073, 6.817], [2.083, 0.794, 0.162], [5.18, 10.492, 0.059], [8.815, 4.655, 2.136], [3.945, 5.567, 0.782]], "O": [[8.463, 10.098, 6.529], [10.809, 3.969, 2.367], [3.269, 9.037, 4.76], [8.012, 10.808, 9.944], [6.602, 5.202, 3.181], [5.999, 5.63, 9.443], [5.966, 8.891, 6.346], [0.489, 10.291, 0.452], [2.064, 5.323, 7.887], [2.049, 0.608, 8.853], [0.459, 2.123, 10.743], [9.532, 1.578, 5.915], [9.633, 8.769, 3.956], [2.682, 8.264, 2.36], [0.468, 2.296, 7.6], [8.219, 5.442, 0.312], [6.161, 2.864, 9.06], [3.808, 7.095, 10.058], [4.04, 0.303, 6.171], [10.497, 4.313, 6.248], [6.079, 0.6, 1.687], [10.353, 1.126, 2.846], [2.126, 5.722, 1.816], [9.397, 6.008, 3.768], [1.228, 10.134, 3.54], [0.181, 7.475, 2.461], [4.114, 1.467, 10.553], [6.643, 9.004, 0.301], [4.76, 6.841, 4.079], [5.468, 6.78, 1.446], [5.194, 2.222, 3.739], [1.827, 2.129, 1.936], [5.231, 5.116, 6.483], [3.762, 4.211, 10.142], [3.862, 2.882, 7.384], [10.414, 7.811, 8.037], [7.603, 3.111, 3.039], [7.552, 8.106, 8.756], [1.912, 8.561, 8.755], [4.183, 4.225, 2.42], [8.724, 5.564, 8.077], [0.5, 7.105, 5.196], [6.076, 3.379, 0.838], [3.551, 7.166, 6.715], [1.47, 7.671, 0.168], [3.565, 10.762, 2.594], [8.973, 2.84, 8.668], [8.366, 7.296, 6.078], [9.109, 2.394, 0.911], [1.04, 10.863, 6.423], [9.217, 8.458, 10.834], [10.456, 0.005, 8.662], [5.257, 10.507, 8.904], [7.9, 3.612, 6.332], [5.646, 10.196, 4.158], [1.656, 2.65, 4.793], [6.877, 1.161, 6.682], [7.088, 7.806, 3.213], [8.006, 0.259, 4.283], [2.758, 5.008, 4.959], [8.589, 10.313, 1.578], [3.268, 9.67, 10.81]], "Si": [[2.723, 8.29, 10.133], [1.602, 7.231, 1.741], [8.174, 0.659, 5.835], [0.781, 0.678, 7.817], [8.148, 9.635, 0.182], [2.716, 9.55, 3.344], [5.971, 6.711, 3.01], [10.388, 7.32, 3.993]]}}, "structure_relaxed_by_dft": {"cubic_cell_side_angstrom": 10.887, "positions_angstrom": {"Ge": [[5.006, 2.993, 10.38], [4.086, 6.041, 5.444], [0.05, 2.395, 1.578], [5.093, 0.579, 3.174], [4.633, 9.69, 5.604], [8.742, 7.256, 7.787], [9.649, 2.991, 7.02], [5.85, 3.58, 2.672]], "In": [[9.548, 1.369, 9.993], [7.712, 4.341, 9.439], [4.121, 5.632, 8.383], [6.957, 9.986, 7.978], [10.861, 9.033, 9.656], [0.574, 0.937, 4.675], [1.4, 7.173, 7.054], [2.19, 3.875, 3.181], [8.702, 5.299, 5.597], [3.913, 0.935, 8.09], [7.626, 8.929, 4.789], [8.119, 1.251, 2.425], [6.867, 7.004, 10.639], [1.892, 3.717, 6.562], [10.463, 9.792, 2.255], [5.884, 3.055, 6.77], [2.08, 0.788, 0.172], [5.171, 10.479, 0.081], [8.814, 4.64, 2.113], [3.931, 5.552, 0.787]], "O": [[8.455, 10.074, 6.519], [10.812, 3.973, 2.369], [3.228, 9.026, 4.784], [7.997, 10.794, 9.919], [6.571, 5.2, 3.215], [5.998, 5.61, 9.404], [5.956, 8.852, 6.358], [0.473, 10.285, 0.44], [2.055, 5.322, 7.876], [2.046, 0.602, 8.851], [0.469, 2.129, 10.719], [9.527, 1.567, 5.894], [9.611, 8.762, 3.949], [2.676, 8.257, 2.365], [0.47, 2.292, 7.587], [8.205, 5.444, 0.306], [6.149, 2.848, 9.036], [3.813, 7.084, 10.043], [4.066, 0.312, 6.172], [10.486, 4.308, 6.219], [6.064, 0.614, 1.708], [10.328, 1.133, 2.836], [2.117, 5.716, 1.821], [9.377, 5.995, 3.744], [1.207, 10.123, 3.533], [0.174, 7.475, 2.45], [4.108, 1.463, 10.549], [6.63, 8.989, 0.301], [4.744, 6.872, 4.061], [5.463, 6.758, 1.434], [5.215, 2.223, 3.788], [1.838, 2.116, 1.942], [5.239, 5.103, 6.449], [3.751, 4.2, 10.127], [3.849, 2.888, 7.364], [10.405, 7.797, 8.014], [7.607, 3.12, 3.05], [7.547, 8.095, 8.748], [1.921, 8.554, 8.731], [4.166, 4.194, 2.417], [8.713, 5.546, 8.057], [0.494, 7.084, 5.182], [6.08, 3.376, 0.848], [3.561, 7.166, 6.713], [1.47, 7.667, 0.164], [3.558, 10.754, 2.623], [8.962, 2.825, 8.654], [8.343, 7.278, 6.053], [9.092, 2.423, 0.902], [1.056, 10.841, 6.407], [9.214, 8.448, 10.828], [10.434, 0.002, 8.637], [5.243, 10.48, 8.907], [7.889, 3.593, 6.318], [5.631, 10.138, 4.163], [1.664, 2.635, 4.79], [6.871, 1.154, 6.677], [7.089, 7.805, 3.184], [7.983, 0.258, 4.269], [2.753, 5.016, 4.949], [8.572, 10.314, 1.567], [3.259, 9.662, 10.809]], "Si": [[2.729, 8.282, 10.112], [1.598, 7.228, 1.737], [8.165, 0.651, 5.822], [0.787, 0.672, 7.804], [8.134, 9.622, 0.175], [2.698, 9.539, 3.357], [5.964, 6.714, 3.0], [10.362, 7.31, 3.982]]}}, "run_times": ["melt and quench on the learned potential PET-MAD-S 1.6 (with VASP's single points, to correct its pressure), 6 runs (98 to 103 atoms): 3,124 to 14,329 s each on 16 vCPUs (AMD EPYC, Intel Xeon).", "r²SCAN+rVV10 relaxation in VASP, 6 runs (98 to 103 atoms): 735 to 8,930 s each on 16 vCPUs (AMD EPYC).", "r²SCAN response to a field in VASP, 4 runs (98 atoms): 1,321 to 2,398 s each on 16 vCPUs (AMD EPYC, Intel Xeon).", "r²SCAN+rVV10 force constants in VASP, 4 runs (98 atoms): 1,177 to 2,237 s each on 16 vCPUs (AMD EPYC).", "r²SCAN+rVV10 elastic constants in VASP, 6 runs (98 to 103 atoms): 2,263 to 3,655 s each on 16 vCPUs (AMD EPYC).", "HSE06 levels in VASP, 4 runs (98 atoms): 167 to 354 s each on 16 vCPUs (AMD EPYC, Intel Xeon).", "r²SCAN optical spectrum in VASP, 4 runs (98 atoms): 1,367 to 2,161 s each on 16 vCPUs (AMD EPYC, Intel Xeon)."]}